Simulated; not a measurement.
{"material": "Pm-3m AuZn(100) on Pnma NiSi(111)", "family": "joints between two conductors", "design": {"substrate": "NiSi", "film": "AuZn", "fit": 1}, "method": "One abrupt interface between two stoichiometric slabs in vacuum, at 0 K, with the film strained to the substrate. Indices are on the axes of each space group's standard setting. Each crystal was relaxed beforehand in r²SCAN+rVV10 in VASP. The learned potential PET-MAD ranked its faces and endings, and with D3 chose the arrangement, and but for magnetic metals and some other magnets set the film's thinning and inner displacements and each slab's far face, which DFT holds as they are. r²SCAN+rVV10 in our DFT code (PAW, 480 eV, dipole correction) relaxed up to 6 Å on each side of the interface, and the same atoms of each slab alone, for up to three pairs of endings. The values are those of the pair with the highest work of separation less the cost of its two cuts, which is the potential's less what the bare slabs gain in DFT. That pair's bare substrate is then looked up in a table, made once beforehand, of the slabs that this library's calculations relaxed for the same cut of that face. The lowest in the same cell and on the same k-mesh is taken, unless one on another mesh, or in a smaller cell that tiles this one, is clearly lower. Any with more paired anions is passed over. The table's slab is run as it stands, in this cell and on this k-mesh, and here it's 0.07 J/m² lower than the search's own. So the work of separation, the substrate's bare levels and the contact potential are that slab's. The bare film is the search's own, and may not be its lowest.", "check_against_measurements": {"summary": "The works were compared with published values for 30 pairs. The 6 pairs of solid elements, whose values rest on estimated surface energies, were 0.27 J/m² off (root mean square), but the 24 of a metal on a carbide, nitride or boride, mostly measured as liquid drops and then raised by 28% (the median by which the solid metals' calculated surface energies exceed their liquids' measured surface tensions), were 1.3 J/m² too high on average, and their differences hardly beat predicting none (1.15 against 1.26 J/m²). The work functions of 41 faces, nearly all of elements, were 0.31 eV off, and 0.11 eV too low on average. Works between other compounds, and the distance, are unchecked. About a fifth of the library was added after this comparison: most of its magnets, ordered alloys and semimetals, every crystal of over 24 atoms, and those with Pr, Nd or a noble gas.", "properties": {"work of separation": {"bar": "missed, with an error in a change of 1.18 J/m², against a bar of 0.45 and 1.44 for predicting no change", "least_change_taken_as_resolved": "1.45 J/m²"}, "contact potential": {"bar": "missed, with an error in a change of 0.41 eV, against a bar of 0.30 and 0.82 for predicting no change", "least_change_taken_as_resolved": "0.45 eV"}}}, "warnings": ["Nothing tests how far the two crystals would react in time, or whether this interface could be grown. Other faces, endings or oxygen contents can give very different values."], "caution": "Some of these results are doubtful; see the notes after them.", "substrate": {"formula": "NiSi", "space_group": "Pnma", "lattice_lengths_A": [5.109, 3.329, 5.567], "face": "(111)", "cells_in_the_ending": 1, "outer_planes_before_relaxing": "Ni₂, NiSi at 1.1 Å, NiSi₂ at 1.4 Å, Si at 1.8 Å", "on_the_relaxed_bare_face": "each element's outermost atom lies at a depth of 0.0 Å for Ni and 0.6 Å for Si", "bare_work_function_eV": 4.77}, "film": {"formula": "AuZn", "space_group": "Pm-3m", "lattice_lengths_A": [3.14, 3.14, 3.14], "face": "(100)", "cells_in_the_ending": 1, "outer_planes_before_relaxing": "Zn, Au at 1.6 Å", "on_the_relaxed_bare_face": "each element's outermost atom lies at a depth of 0.0 Å for Zn and 0.7 Å for Au", "note": "The lattice lengths are the unstrained crystal's, and the bare levels the strained film's.", "bare_work_function_eV": null}, "fit": "8 cells of AuZn(100) on 2 of NiSi(111), with [001] along [1-10], in 75.9 Å² and 144 atoms; the film is strained by +0.7% and −4.4% in the plane and +3.9% along its normal", "values": {"work_of_separation_J_per_m2": null, "shortest_distance_across_A": 2.34, "contact_potential_eV": null}, "standard_errors": {}, "definitions": {"work_of_separation_J_per_m2": "The energy to part the interface into two relaxed slabs, with the film still strained.", "shortest_distance_across_A": "The shortest distance between an atom of the substrate and one of the film.", "contact_potential_eV": "The film's work function less the substrate's, on the bare faces that join."}, "search": ["NiSi ends, before relaxing and in one cell of its face, in Ni₂, NiSi at 1.1 Å, NiSi₂ at 1.4 Å, Si at 1.8 Å", "AuZn ends, before relaxing and in one cell of its face, in Zn, Au at 1.6 Å"], "other_endings": ["with NiSi ending in Ni, NiSi at 0.8 Å, NiSi₂ at 1.2 Å, Si at 1.5 Å (the cut goes through a plane of Ni₂, and leaves it partly filled, with Ni), the search's own cells rank 0.32 J/m² behind in the same DFT, and that pair was taken no further", "with AuZn ending in Au, Zn at 1.6 Å, the search's own cells rank 0.37 J/m² behind in the same DFT, and that pair was taken no further"], "bonding": "shortest distance across 2.34 Å (Zn–Ni, the film's atom first); contacts within 1.17 times their covalent radii and 0.7 Å of both atoms' shortest: Zn–Ni 23.7 per nm² at 2.34–2.78 Å, Zn–Si 11.9 per nm² at 2.47–2.71 Å, Au–Ni 6.6 per nm² at 2.72–2.94 Å", "structure": {"cell_A": [[6.098, 0.0, 0.0], [2.464, 12.453, 0.0], [0.0, 0.0, 38.4]], "symbols": "Si Ni Si Si Ni Si Ni Ni Si Ni Si Si Ni Si Ni Ni Si Ni Si Si Ni Si Ni Ni Si Ni Si Si Ni Si Ni Ni Si Ni Si Si Ni Si Ni Ni Si Ni Si Si Ni Si Ni Ni Si Ni Si Si Ni Si Ni Ni Si Ni Si Si Ni Si Ni Ni Si Ni Si Si Ni Si Ni Ni Si Ni Si Si Ni Si Ni Ni Au Zn Au Zn Au Zn Au Zn Au Zn Au Zn Au Zn Au Zn Au Zn Au Zn Au Zn Au Zn Au Zn Au Zn Au Zn Au Zn Au Zn Au Zn Au Zn Au Zn Au Zn Au Zn Au Zn Au Zn Au Zn Au Zn Au Zn Au Zn Au Zn Au Zn Au Zn Au Zn", "substrate_atoms": 80, "positions_from_the_learned_potential_A": [[3.08, 2.71, 7.31], [4.71, 1.14, 7.5], [1.3, 5.72, 7.47], [0.78, 0.24, 7.49], [3.52, 4.87, 7.75], [5.37, 3.43, 7.88], [1.43, 3.71, 8.61], [2.39, 1.23, 8.93], [4.65, 1.58, 9.68], [0.24, 0.02, 9.85], [3.12, 4.47, 9.99], [6.78, 5.46, 10.03], [5.38, 3.72, 10.24], [0.98, 2.19, 10.39], [3.22, 2.49, 11.16], [4.19, 0.01, 11.4], [0.33, 0.31, 12.13], [6.32, 5.01, 12.34], [4.92, 3.25, 12.48], [2.48, 4.25, 12.54], [1.07, 2.49, 12.68], [2.78, 0.96, 12.89], [5.02, 1.27, 13.63], [4.19, 4.99, 13.87], [6.42, 5.3, 14.62], [2.04, 3.77, 14.8], [0.61, 2.07, 14.96], [4.26, 3.02, 15.08], [2.86, 1.26, 15.15], [2.78, 5.93, 15.31], [0.68, 0.05, 16.0], [5.97, 3.79, 16.4], [2.17, 4.11, 17.09], [3.82, 2.59, 17.38], [2.32, 0.86, 17.4], [6.0, 1.77, 17.46], [2.8, 6.31, 17.51], [4.59, 4.83, 17.95], [6.83, 5.11, 18.46], [1.55, 2.56, 18.69], [7.36, 8.93, 7.31], [2.9, 7.37, 7.5], [5.58, 11.94, 7.47], [5.06, 6.46, 7.49], [7.8, 11.09, 7.75], [3.55, 9.66, 7.88], [5.71, 9.94, 8.61], [6.67, 7.45, 8.93], [2.83, 7.8, 9.68], [4.52, 6.25, 9.85], [7.41, 10.7, 9.99], [4.96, 11.68, 10.03], [3.56, 9.94, 10.24], [5.26, 8.42, 10.39], [7.5, 8.72, 11.16], [2.37, 6.23, 11.4], [4.62, 6.54, 12.13], [4.51, 11.24, 12.34], [3.1, 9.47, 12.48], [6.76, 10.48, 12.54], [5.35, 8.71, 12.68], [7.06, 7.18, 12.89], [3.2, 7.49, 13.61], [2.35, 11.21, 13.88], [4.6, 11.53, 14.58], [6.3, 10.0, 14.83], [4.9, 8.24, 14.97], [2.43, 9.22, 15.03], [7.15, 7.45, 15.2], [7.01, 12.16, 15.36], [5.03, 6.26, 16.12], [4.12, 10.02, 16.32], [6.34, 10.3, 17.12], [2.05, 8.86, 17.35], [6.68, 7.14, 17.57], [4.24, 8.0, 17.49], [4.56, 0.08, 17.63], [2.67, 11.08, 17.74], [4.81, 11.33, 18.47], [5.81, 8.84, 18.83], [4.38, 11.52, 31.09], [3.37, 0.63, 29.61], [4.39, 11.53, 27.92], [3.38, 0.63, 26.31], [4.4, 11.43, 24.74], [3.19, 0.59, 23.12], [4.52, 11.5, 21.18], [3.43, 0.96, 19.69], [7.43, 11.52, 31.09], [0.32, 0.63, 29.61], [7.44, 11.53, 27.92], [0.33, 0.63, 26.31], [7.45, 11.52, 24.74], [0.51, 0.68, 23.23], [7.57, 11.66, 21.85], [0.29, 0.47, 19.72], [4.82, 2.18, 31.09], [6.28, 3.74, 29.61], [4.83, 2.19, 27.92], [6.28, 3.74, 26.31], [4.8, 2.18, 24.67], [6.3, 3.75, 23.1], [4.77, 2.06, 21.67], [5.9, 3.63, 20.01], [1.77, 2.18, 31.09], [3.23, 3.74, 29.61], [1.78, 2.19, 27.92], [3.23, 3.74, 26.31], [1.78, 2.24, 24.81], [3.11, 3.68, 23.09], [1.67, 2.13, 21.36], [3.33, 3.7, 19.86], [4.68, 5.3, 31.09], [6.13, 6.85, 29.61], [4.68, 5.3, 27.92], [6.13, 6.86, 26.31], [4.67, 5.32, 24.69], [6.26, 6.87, 23.0], [4.56, 5.31, 21.71], [6.05, 6.75, 20.04], [1.63, 5.3, 31.09], [3.08, 6.85, 29.61], [1.63, 5.3, 27.92], [3.08, 6.86, 26.31], [1.65, 5.34, 24.67], [2.85, 7.0, 22.9], [1.62, 5.17, 21.28], [3.07, 6.82, 19.84], [4.53, 8.41, 31.09], [5.98, 9.97, 29.61], [4.54, 8.41, 27.92], [5.99, 9.97, 26.31], [4.54, 8.33, 24.63], [5.98, 9.97, 23.06], [4.62, 8.37, 21.5], [6.9, 10.87, 19.6], [7.58, 8.41, 31.09], [2.93, 9.97, 29.61], [7.58, 8.41, 27.92], [2.94, 9.97, 26.31], [7.58, 8.45, 24.69], [3.03, 9.92, 23.0], [7.57, 8.75, 21.06], [3.46, 9.56, 19.55]], "relaxed_positions_A": [[3.08, 2.71, 7.31], [4.71, 1.14, 7.5], [1.3, 5.72, 7.47], [0.78, 0.24, 7.49], [3.52, 4.87, 7.75], [5.37, 3.43, 7.88], [1.43, 3.71, 8.61], [2.39, 1.23, 8.93], [4.65, 1.58, 9.68], [0.24, 0.02, 9.85], [3.12, 4.47, 9.99], [6.78, 5.46, 10.03], [5.38, 3.72, 10.24], [0.98, 2.19, 10.39], [3.22, 2.49, 11.16], [4.19, 0.01, 11.4], [0.33, 0.31, 12.13], [6.32, 5.01, 12.34], [4.92, 3.25, 12.48], [2.48, 4.25, 12.54], [1.07, 2.49, 12.68], [2.78, 0.96, 12.89], [5.03, 1.27, 13.64], [4.2, 5.0, 13.87], [6.43, 5.29, 14.64], [2.06, 3.77, 14.81], [0.63, 2.06, 14.98], [4.29, 3.04, 15.1], [2.88, 1.26, 15.16], [2.79, 5.94, 15.33], [0.71, 0.04, 16.02], [6.0, 3.79, 16.43], [2.21, 4.11, 17.11], [3.86, 2.6, 17.4], [2.35, 0.86, 17.42], [6.02, 1.76, 17.49], [2.87, 6.29, 17.53], [4.66, 4.84, 17.99], [6.92, 5.09, 18.53], [1.59, 2.56, 18.7], [7.36, 8.93, 7.31], [2.9, 7.37, 7.5], [5.58, 11.94, 7.47], [5.06, 6.46, 7.49], [7.8, 11.09, 7.75], [3.55, 9.66, 7.88], [5.71, 9.94, 8.61], [6.67, 7.45, 8.93], [2.83, 7.8, 9.68], [4.52, 6.25, 9.85], [7.41, 10.7, 9.99], [4.96, 11.68, 10.03], [3.56, 9.94, 10.24], [5.26, 8.42, 10.39], [7.5, 8.72, 11.16], [2.37, 6.23, 11.4], [4.62, 6.54, 12.13], [4.51, 11.24, 12.34], [3.1, 9.47, 12.48], [6.76, 10.48, 12.54], [5.35, 8.71, 12.68], [7.06, 7.18, 12.89], [3.2, 7.48, 13.61], [2.36, 11.22, 13.87], [4.62, 11.53, 14.59], [6.31, 9.99, 14.83], [4.9, 8.24, 14.97], [2.44, 9.23, 15.04], [7.16, 7.46, 15.21], [7.03, 12.17, 15.38], [5.04, 6.26, 16.12], [4.14, 10.01, 16.32], [6.36, 10.3, 17.14], [2.07, 8.84, 17.35], [6.71, 7.1, 17.59], [4.27, 8.0, 17.53], [4.58, 0.07, 17.66], [2.68, 11.05, 17.76], [4.81, 11.31, 18.47], [5.86, 8.83, 18.84], [4.39, 11.52, 31.18], [3.38, 0.62, 29.69], [4.4, 11.52, 28.0], [3.38, 0.63, 26.39], [4.41, 11.45, 24.82], [3.17, 0.61, 23.16], [4.5, 11.46, 21.21], [3.4, 0.91, 19.74], [7.44, 11.52, 31.18], [0.33, 0.62, 29.69], [7.44, 11.52, 28.0], [0.33, 0.63, 26.39], [7.46, 11.49, 24.79], [0.51, 0.69, 23.28], [7.55, 11.68, 21.9], [0.28, 0.47, 19.74], [4.83, 2.18, 31.18], [6.28, 3.74, 29.69], [4.83, 2.18, 28.0], [6.28, 3.74, 26.39], [4.8, 2.17, 24.73], [6.31, 3.75, 23.18], [4.77, 2.06, 21.7], [5.93, 3.61, 20.03], [1.78, 2.18, 31.18], [3.23, 3.74, 29.69], [1.79, 2.18, 28.0], [3.24, 3.74, 26.39], [1.78, 2.23, 24.9], [3.1, 3.69, 23.18], [1.67, 2.14, 21.38], [3.35, 3.69, 19.88], [4.68, 5.29, 31.18], [6.14, 6.85, 29.69], [4.69, 5.3, 28.0], [6.14, 6.85, 26.39], [4.68, 5.33, 24.74], [6.26, 6.88, 23.01], [4.58, 5.28, 21.75], [6.15, 6.75, 20.1], [1.64, 5.29, 31.18], [3.09, 6.85, 29.69], [1.64, 5.3, 28.0], [3.09, 6.85, 26.39], [1.64, 5.37, 24.76], [2.86, 7.01, 22.9], [1.65, 5.11, 21.35], [3.02, 6.81, 19.88], [4.54, 8.41, 31.18], [5.99, 9.96, 29.69], [4.54, 8.41, 28.0], [5.99, 9.97, 26.39], [4.54, 8.32, 24.68], [5.96, 9.96, 23.1], [4.64, 8.34, 21.46], [6.88, 10.87, 19.65], [7.59, 8.41, 31.18], [2.94, 9.96, 29.69], [7.59, 8.41, 28.0], [2.94, 9.97, 26.39], [7.59, 8.45, 24.73], [3.08, 9.93, 23.03], [7.58, 8.78, 21.14], [3.45, 9.57, 19.58]], "largest_force_eV_per_A": 0.018}, "notes_on_the_results": {"warnings": ["The joined cell has rearranged, moving an atom of Zn in AuZn by 1.3 Å, and another search could end elsewhere.", "Alone, the slab of NiSi has rearranged, moving an atom of Ni by 2.4 Å. Its bare levels are that slab's, and the work is measured against it.", "Alone, the slab of AuZn has rearranged, moving an atom of Au by 1.7 Å. Its bare levels are that slab's, and the work is measured against it.", "The method joins the film to the table's slab again only where under 0.5 J/m² of work is left, so this joined cell is the search's own, and may not be the lowest. A lower one would have a higher work, and could have another line-up and dipole.", "The comparison with measurements had each search's own bare slabs and joined cell, so it doesn't test a work that is found this way."], "why_null": "Values of bare_work_function_eV, work_of_separation_J_per_m2 and contact_potential_eV that aren't known to be sound are left out."}, "run_times": ["structure search with the learned potential PET-MAD and D3 (144 atoms): 304 s on 16 vCPUs (Intel Xeon).", "r²SCAN+rVV10 relaxation of a slab in our DFT code, 7 runs (64 to 144 atoms): 41 to 737 s each on 16 vCPUs (AMD EPYC, Intel Xeon).", "r²SCAN+rVV10 single point of a slab in our DFT code, 3 runs (144 atoms): 210 to 277 s each on 60 vCPUs (AMD EPYC).", "r²SCAN+rVV10 single point of a slab in our DFT code, 4 runs (64 to 80 atoms): 92 to 109 s each on 16 vCPUs (AMD EPYC).", "r²SCAN+rVV10 single point of the table's slab in our DFT code (80 atoms): 118 s on 16 vCPUs (AMD EPYC)."]}